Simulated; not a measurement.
{"subject": "Diffusion of one Cu adatom on one layer of pseudomorphic Pt on W(110)", "series": ["Adatoms on one layer of pseudomorphic Pt on W(110), in which the adatom changes", "Cu adatoms on W(110), with a pseudomorphic cap beneath them, in which the cap changes"], "substrate": "The cell has Pt₁₆W₄₈ and one adatom, in 10.95 × 10.95 Å at 109°, and is 22.2 Å high. It was cut from the bcc crystal (a = 3.162 Å in r²SCAN+rVV10), with close-packed rows along x, and its lowest 32 atoms are held. The added element's arrangement is a chosen model, begun on the sites that continue the metal's own stacking, and wasn't compared with others, such as mixed, clustered or misfitted ones. The clean slab was relaxed in each semilocal method, also from one random shake, after which it distorted by up to 0.52 Å in r²SCAN+rVV10 (which lowers the cell by 2.06 eV). Each method keeps its own lowest structure, and the others' began from r²SCAN+rVV10's. No other reconstruction was tried, whatever the real face does.", "method": {"r²SCAN+rVV10": "Plane-wave PAW in the DFT code, with a cutoff of 570 eV (the middle of a smooth one), 3 × 3 k-points centred on Γ, Gaussian smearing of 0.15 eV extrapolated to zero, and a dipole correction. Sites and saddles were run without spin, unless a test of each found a lower magnetic state. Each site and saddle is converged to 0.03 eV/Å on DFT's own forces, and each saddle's DFT curvature along its path is negative or nearly zero, unless a doubt says otherwise. Forces had an SCF tolerance of 1e-6 eV an atom, which is looser than the default. Each energy had the default, and the program's search for lower electronic states.", "PBEsol": "Converged in the same way at its own lattice constant (-0.2%), with a cutoff of 420 eV. Its points began at r²SCAN+rVV10's, and it had no search of its own for other sites or paths.", "RPBE": "Converged in the same way at its own lattice constant (+1.1%), with a cutoff of 420 eV. Its points began at r²SCAN+rVV10's, and it had no search of its own for other sites or paths.", "search": "The learned potential PET-MAD-S v1.6.0, corrected to this case's 12 r²SCAN+rVV10 points, proposed the structures. From 9 unlike places it found 1 site and traced 2 paths between sites, and 2 exchanges with one surface atom, of which DFT followed the lowest if it came within about 0.6 eV of the hops. Every energy here is DFT's, but which sites a saddle joins, and the stability of each point in other directions, rest on that corrected potential. An exchange that DFT didn't follow can still end far below the adatom's lowest site.", "left_out": "The energies have no zero-point or thermal part, and no spin–orbit coupling. The cell is neutral, and the surface has no defects but those named."}, "known_errors": ["No measurement on a strained, capped, alloyed or partly covered metal was compared. Against 87 measured barriers on flat faces, mostly of metals, r²SCAN+rVV10's median error is 26% (0.08 eV), more often too high than too low, which misses our mark of 20%. Between cases that share an adatom or a substrate and differ by over 0.1 eV, it has the right order in 169 of 186 pairs, with a mean error of 47% of the mean difference. The measurements have errors too, and those of different laboratories sometimes differ severalfold. On the 67 that all three have, the median errors are 25% in r²SCAN+rVV10, 26% in PBEsol and 19% in RPBE.", "Against 26 measured adsorption energies of metal atoms, nearly all on metals, r²SCAN+rVV10's median error is 26% (0.53 eV; always guessing the measured median gives 15%), and it binds too strongly in 21. That misses our mark of 10%.", "A harder search from other starts, begun on another potential, was made for 24 random cases of this sort. It changed none of 31 barriers by over 0.03 eV, and 2 more had a value in only one of the searches. Rearranged structures are only met by chance, and it met one over 0.1 eV below the usual search's lowest in 1 of those cases. In one its lowest site was 1.6 eV (20%) higher.", "In 15 random cases on flat metals, two more layers with a finer k-mesh and more vacuum changed barriers by a mean of 0.01 eV (2% of their mean size) and at most 0.03 eV, and adsorption energies by a mean of 0.04 eV (1% or less of their mean size) and at most 0.14 eV. In 1 case the larger cell gave no barrier. In one more the two cells' lowest sites were unlike structures, 2.8 eV apart.", "In 11 random cases on flat metals, a wider cell changed barriers by a mean of 0.01 eV (3% of their mean size) and at most 0.07 eV, and adsorption energies by a mean of 0.04 eV (1% of their mean size) and at most 0.11 eV. In one more the two cells' lowest sites were unlike structures, 1.1 eV apart."], "meanings": "An adsorption energy is from the clean slab and the free atom, and is negative where the atom binds. A barrier for hopping is the highest saddle on the lowest route that was found from the adatom's lowest site to a copy of it, less that site's energy. A structure counts as rearranged, and not as a site, if an atom of the slab has left its place, or if the adatom lies over 2 Å below where it would touch the slab from above (by covalent radii).", "energies_eV": {"barrier for hopping, in the easiest direction": {"r²SCAN+rVV10": 0.301, "PBEsol": 0.321, "RPBE": 0.22}, "adsorption energy": {"r²SCAN+rVV10": -3.435, "PBEsol": -3.396, "RPBE": -2.516}}, "agreement_between_methods": ["The barrier for hopping spans 0.101 eV among these 3 methods, or 36% of their mean size.", "The adsorption energy spans 0.919 eV among these 3 methods, or 29% of their mean size.", "They agree on the sign of each energy that more than one of them gives."], "rates_per_second": {"about": "At 25, 100, 250 and 400 °C, for crossing one copy of that saddle from the site that its barrier counts from, by transition-state theory with no tunnelling or recrossing. Every method takes r²SCAN+rVV10's prefactors, which treat the adatom alone, on a held slab, as a quantum harmonic oscillator. The prefactors haven't been checked against measurements, and an error of 0.1 eV in a barrier changes a rate 49-fold at 25 °C and 5.6-fold at 400 °C.", "hopping, in the easiest direction": {"prefactor": "1.4e12, 1.4e12, 1.4e12, 1.4e12 (from vibrations of 1.3, 4.2 and 5.4 THz at the site, and 3.4 and 5.9 THz across the saddle)", "r²SCAN+rVV10": "1.2e7, 1.2e8, 1.8e9, 7.9e9", "PBEsol": "5.3e6, 6.5e7, 1.1e9, 5.6e9", "RPBE": "2.7e8, 1.5e9, 1.1e10, 3.2e10", "fastest_over_slowest": "51, 23, 9.4, 5.7"}}, "routes_in_r²SCAN+rVV10": {"barrier for hopping, in the easiest direction": "Routes of this height span the whole plane. On the corrected potential one of them has 1 move, of 2.7 Å, and advances by (2.7, 0.0) Å."}, "sites_and_saddles_in_r²SCAN+rVV10": {"lowest site": {"place": "a long bridge (the lattice's own site)", "nearest_neighbours_A": "2 Pt at 2.47, 1 Pt at 2.75, 1 Pt at 2.81", "height_over_the_clean_slab's_outermost_atom_A": 1.78, "most_displaced_atom_of_the_slab": "Pt, by 0.12 Å", "adatom's_Bader_charge_e": 0.21, "adatom's_Hirshfeld_moment_muB": 0.0, "change_in_the_work_function_eV": -0.15, "atoms_around_the_adatom_A": "Cu 0.00 0.00 0.00; Pt 1.00 1.37 -1.80; Pt -0.96 -1.40 -1.80; Pt -1.75 1.24 -1.73; Pt 1.78 -1.26 -1.77; W -0.40 0.28 -3.85"}, "saddle of the hop": {"energy_over_the_lowest_site_eV": 0.301, "place": "a short bridge", "nearest_neighbours_A": "2 Pt at 2.46", "height_over_the_clean_slab's_outermost_atom_A": 2.01, "most_displaced_atom_of_the_slab": "Pt, by 0.06 Å", "adatom's_Bader_charge_e": 0.18, "adatom's_Hirshfeld_moment_muB": 0.0, "change_in_the_work_function_eV": -0.26, "adatom's_rough_share_of_the_motion_along_the_path": 0.98, "atoms_around_the_adatom_A": "Cu 0.00 0.00 0.00; Pt -0.46 1.31 -2.03; Pt 0.50 -1.30 -2.02; Pt -2.22 -1.30 -1.98; Pt 2.28 1.26 -1.99; Pt -3.19 1.26 -2.01; Pt 3.24 -1.31 -2.00"}}, "clean_surface": {"work_function_eV": {"r²SCAN+rVV10": 4.88, "PBEsol": 4.96, "RPBE": 4.65}, "top_layer's_d_band_centre_from_the_Fermi_level_eV": {"r²SCAN+rVV10": {"Pt": -2.97}}}, "free_atom": {"moment_muB": {"r²SCAN+rVV10": 1.0, "PBEsol": 1.0, "RPBE": 1.0}}, "run_times": ["r²SCAN+rVV10 relaxation of a bulk metal in the DFT code (1 atoms): 9 s on 8 vCPUs (AMD EPYC).", "r²SCAN+rVV10 relaxation of a clean slab (64 atoms): 609 s on 16 vCPUs (AMD EPYC).", "search for sites and paths on the learned potential PET-MAD-S v1.6.0 (65 atoms): 90 s on 8 vCPUs (AMD EPYC).", "r²SCAN+rVV10 single points that steer the search in the DFT code, 2 runs (65 atoms): 164 to 241 s each on 16 vCPUs (AMD EPYC).", "search for sites and paths on the learned potential PET-MAD-S v1.6.0, corrected to the DFT points so far, 2 runs (65 atoms): 125 to 446 s each on 8 vCPUs (AMD EPYC).", "r²SCAN+rVV10 points that settle a minimum, and its search for lower states, in the DFT code (65 atoms): 876 s on 16 vCPUs (Intel Xeon).", "r²SCAN+rVV10 points that settle a saddle, and its search for lower states, in the DFT code (65 atoms): 1,540 s on 16 vCPUs (Intel Xeon).", "r²SCAN+rVV10 single point of a clean slab, with the search for lower states, in the DFT code (64 atoms): 712 s on 16 vCPUs (Intel Xeon).", "r²SCAN+rVV10 states of a free atom in the DFT code (1 atoms): 40 s on 8 vCPUs (AMD EPYC).", "r²SCAN+rVV10 single points for the adatom's vibrations in the DFT code, 2 runs (65 atoms): 383 to 416 s each on 16 vCPUs (AMD EPYC, Intel Xeon).", "PBEsol relaxation of a bulk metal in the DFT code (1 atoms): 8 s on 8 vCPUs (AMD EPYC).", "PBEsol relaxation of a clean slab, 2 runs (64 atoms): 25 to 195 s each on 16 vCPUs (AMD EPYC).", "PBEsol single point of a clean slab, with the search for lower states, in the DFT code (64 atoms): 223 s on 16 vCPUs (AMD EPYC).", "PBEsol states of a free atom in the DFT code (1 atoms): 11 s on 8 vCPUs (AMD EPYC).", "PBEsol points that settle a minimum, and its search for lower states, in the DFT code (65 atoms): 236 s on 16 vCPUs (AMD EPYC).", "PBEsol points that settle a saddle, and its search for lower states, in the DFT code (65 atoms): 326 s on 16 vCPUs (Intel Xeon).", "RPBE relaxation of a bulk metal in the DFT code (1 atoms): 7 s on 8 vCPUs (AMD EPYC).", "RPBE relaxation of a clean slab, 2 runs (64 atoms): 23 to 197 s each on 16 vCPUs (AMD EPYC).", "RPBE single point of a clean slab, with the search for lower states, in the DFT code (64 atoms): 238 s on 16 vCPUs (AMD EPYC).", "RPBE states of a free atom in the DFT code (1 atoms): 11 s on 8 vCPUs (AMD EPYC).", "RPBE points that settle a minimum, and its search for lower states, in the DFT code (65 atoms): 267 s on 16 vCPUs (AMD EPYC).", "RPBE points that settle a saddle, and its search for lower states, in the DFT code (65 atoms): 373 s on 16 vCPUs (AMD EPYC)."]}